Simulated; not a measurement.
{"formula": "La4Zr3O12", "space_group": "P1", "property": "electronic permittivity and Born charges", "method": {"name": "HSE06 perturbation theory, with the ions held, on the structure from r²SCAN", "program": "dft", "known_error": "In our tests of HSE06 on 19 crystals without moments, the electronic permittivity was typically 2% from the measured one, and at worst 35% too low."}, "notes": ["The indices and the reflectance, at normal incidence, hold well below the gap and above the vibrations, and the polarisability is by Clausius and Mossotti's relation. A single permittivity is a mean over directions, and the single index and the reflectance follow from the mean electronic permittivity. The principal indices are listed lowest first, and the birefringence is their spread.", "Tensors have x along a and y in the plane of a and b, and a Born tensor is that of the atom at its site's listed position, with a row for each direction of the field. An element's sites are numbered in the structure's order.", "The structure's stability wasn't tested in HSE06.", "The remaining notes are on the crystal's structure and ground state.", "The gap in r²SCAN is typically 20 to 30% too narrow, by our tests."], "structure": {"cell": {"a": 6.622, "b": 6.635, "c": 6.638, "alpha": 98.03, "beta": 98.81, "gamma": 100.44}, "sites": [["La", "1a", 0, 0, 0], ["La", "1a", 0.0981, 0.2662, 0.5671], ["La", "1a", 0.4024, 0.788, 0.7201], ["La", "1a", 0.5629, 0.0938, 0.2636], ["Zr", "1a", 0.3245, 0.5352, 0.1561], ["Zr", "1a", 0.7177, 0.4068, 0.8758], ["Zr", "1a", 0.8445, 0.7008, 0.4631], ["O", "1a", 0.023, 0.3791, 0.9584], ["O", "1a", 0.1016, 0.9446, 0.6737], ["O", "1a", 0.1052, 0.5824, 0.4159], ["O", "1a", 0.275, 0.2513, 0.2676], ["O", "1a", 0.2855, 0.81, 0.0546], ["O", "1a", 0.3974, 0.4544, 0.8392], ["O", "1a", 0.5244, 0.7588, 0.4076], ["O", "1a", 0.6384, 0.0971, 0.9184], ["O", "1a", 0.663, 0.4872, 0.1846], ["O", "1a", 0.7522, 0.3183, 0.5696], ["O", "1a", 0.7701, 0.6994, 0.7692], ["O", "1a", 0.8801, 0.9529, 0.3097]], "relaxed_in": "r²SCAN", "starting_structure": "a guess, made by putting other elements into another crystal's structure, and relaxing or resizing it with learned potentials"}, "values": {"electronic_permittivity": 4.15, "refractive_index": 2.04, "principal_refractive_indices": [2.015, 2.041, 2.054], "birefringence": 0.04, "reflectance_below_the_gap": 0.117, "electronic_polarisability_Å3_per_formula_unit": 34.1, "electronic_permittivity_tensor": [[4.15, -0.06, -0.01], [-0.06, 4.14, -0.05], [-0.01, -0.05, 4.15]], "born_charges_e": [{"site": "La1", "mean": 4.12, "tensor": [[3.98, -0.2, -0.2], [-0.1, 3.89, 0.2], [-0.23, 0.2, 4.5]]}, {"site": "La2", "mean": 4.05, "tensor": [[3.72, -0.01, 0], [0.18, 4.45, -0.18], [-0.11, -0.08, 3.98]]}, {"site": "La3", "mean": 4.08, "tensor": [[4.35, -0.08, -0.05], [-0.1, 3.56, 0.17], [-0.29, 0.11, 4.33]]}, {"site": "La4", "mean": 4.08, "tensor": [[4.01, -0.28, 0.34], [-0.38, 4.34, 0.18], [0.48, 0.24, 3.89]]}, {"site": "Zr1", "mean": 5.15, "tensor": [[4.91, 0.36, 0.24], [0.21, 5.44, -0.18], [0.25, -0.07, 5.1]]}, {"site": "Zr2", "mean": 5.33, "tensor": [[5.6, -0.36, -0.77], [-0.59, 5.14, -0.52], [-0.61, -0.85, 5.24]]}, {"site": "Zr3", "mean": 5.06, "tensor": [[5.3, -0.14, 0.36], [0.02, 4.91, -0.2], [0.5, -0.11, 4.96]]}, {"site": "O1", "mean": -2.61, "tensor": [[-3.54, -0.02, -0.77], [-0.09, -2.13, -0.15], [-0.81, -0.13, -2.16]]}, {"site": "O2", "mean": -2.7, "tensor": [[-2.51, 0.31, -0.09], [0.21, -2.93, 0.08], [-0.17, -0.08, -2.67]]}, {"site": "O3", "mean": -2.62, "tensor": [[-3.42, 0.5, 0.36], [0.52, -2.34, 0.02], [0.31, 0.07, -2.1]]}, {"site": "O4", "mean": -2.77, "tensor": [[-2.8, 0.25, 0.24], [0.11, -3.16, 0.24], [0.23, 0.3, -2.34]]}, {"site": "O5", "mean": -2.69, "tensor": [[-2.32, 0.38, -0.12], [0.43, -3.36, 0.3], [-0.17, 0.32, -2.37]]}, {"site": "O6", "mean": -2.63, "tensor": [[-3.09, 0.12, -0.08], [0.12, -2.13, -0.02], [-0.18, 0.06, -2.67]]}, {"site": "O7", "mean": -2.67, "tensor": [[-2.82, -0.18, -0.17], [-0.06, -2.2, -0.08], [0.05, -0.21, -2.98]]}, {"site": "O8", "mean": -2.65, "tensor": [[-2.14, -0.39, 0.04], [-0.29, -3.43, 0.02], [0.05, 0.09, -2.37]]}, {"site": "O9", "mean": -2.59, "tensor": [[-2.51, 0, 0.07], [0.04, -1.98, -0.54], [0.06, -0.46, -3.28]]}, {"site": "O10", "mean": -2.66, "tensor": [[-2.43, 0.01, 0.19], [0.03, -2.03, -0.44], [0.24, -0.38, -3.52]]}, {"site": "O11", "mean": -2.62, "tensor": [[-2.11, -0.21, 0.24], [-0.23, -2.99, 0.36], [0.24, 0.26, -2.77]]}, {"site": "O12", "mean": -2.67, "tensor": [[-2.18, -0.06, 0.15], [-0.03, -3.06, 0.74], [0.15, 0.71, -2.77]]}]}, "ground_state": {"method": "r²SCAN", "program": "dft", "energy_above_hull_meV_per_atom": 65, "magnetic_order": "none"}, "notes_on_the_results": {"notes": ["The remaining notes are on the crystal's structure and ground state.", "Another structure of this formula, one built by analogy with a form of Y₄Zr₃O₁₂, in space group P-1, lies 24 meV per atom below the crystal."]}, "run_times": {"this_property": ["HSE06 single point (19 atoms, 12 k-points): 24 s on 16 vCPUs (AMD EPYC).", "HSE06 DFPT permittivity and Born charges with their ground state (19 atoms, 12 k-points, further k-points of its own for the field's response): 76 s on 16 vCPUs (AMD EPYC).", "Together these used 27 vCPU-minutes."]}}